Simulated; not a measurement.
{"formula": "Ba2Fe11Ge2O22", "space_group": "P-3m1", "property": "magnetic moments under pressure", "method": {"name": "r²SCAN+U (U = 2.5 eV on Fe), from cells of slightly less and more volume with the shape and atoms relaxed, at 0 K", "program": "dft", "known_error": "In our tests of r²SCAN on three strongly magnetic metals, the net moment's fall with pressure was within 12% of the measured one in two of them, but three times too small in YFe₂, and in 29 crystals whose d ln m/d ln V was 1 or more, another meta-GGA found no magnetic order in half, and typically differed by a factor of two in the rest."}, "notes": ["The remaining notes are on the crystal's structure and ground state.", "r²SCAN+U can choose the wrong magnetic order, or give one to a crystal that really has none."], "caution": "Some of these results are doubtful; see the notes after them.", "structure": {"cell": {"a": 5.861, "c": 14.297}, "sites": [["Ba", "2d", "1/3", "2/3", 0.4244], ["Fe", "1a", 0, 0, 0], ["Fe", "2d", "1/3", "2/3", 0.6849], ["Fe", "2d", "1/3", "2/3", 0.9536], ["Fe", "6i", 0.1732, 0.8268, 0.1754], ["Ge", "2c", 0, 0, 0.3752], ["O", "2c", 0, 0, 0.2482], ["O", "2d", "1/3", "2/3", 0.0867], ["O", "6i", 0.1562, 0.8438, 0.914], ["O", "6i", 0.1672, 0.8328, 0.5926], ["O", "6i", 0.4993, 0.5007, 0.2464]], "relaxed_in": "r²SCAN+U (U = 2.5 eV on Fe)", "starting_structure": "a calculated one from the Open Quantum Materials Database"}, "values": {"log_moment_slope_with_log_volume": 0.06, "hydrostatic_bulk_modulus_GPa": 139}, "ground_state": {"method": "r²SCAN+U", "program": "dft", "energy_above_hull_meV_per_atom": 4, "magnetic_order": "ferrimagnetic", "kind_of_order_is_decided_in_this_method": false}, "notes_on_the_results": {"notes": ["With 2% less and more volume (steps of 0.02 in ln V), and the shape and atoms relaxed, in the same magnetic order, the pressure changes by +2.96 and −2.60 GPa, which is a bulk modulus of 139 GPa. Each 1% of volume changes a by 0.26% and c by 0.49%.", "The integral of the spin density's size, which is 1.32 μB per atom, changes by −0.13% when squeezed and by +0.12% when stretched, so d ln m/d ln V is 0.06. The net moment doesn't change.", "Its elastic constants didn't settle whether the structure is mechanically stable, and these results are for it with its symmetry kept.", "The remaining notes are on the crystal's structure and ground state.", "The magnetic order is undecided, since the lowest states are too close to rank with confidence.", "The ground state's Fermi level lies about 0.3 eV above a gap of about 1.2 eV, with 1 electron between them for every 37 atoms.", "The crystal comes out as a metal with its U, which suits insulators: a U favours moments, and an order of charges or orbitals that would open a gap can be missed."]}, "run_times": {"this_property": ["r²SCAN+U relaxation in a fixed cell, 5 runs (37 atoms, 243 k-points, spin-polarised): from 5.5 min (3 steps) to 16 min (9 steps) on 16 vCPUs (Intel Xeon), summing to 54 min."]}}